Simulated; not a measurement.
{"formula": "LaYRhIr", "space_group": "F-43m", "property": "relaxed structure and formation energy", "method": {"name": "r²SCAN", "program": "our DFT code", "known_error": "On alloys and other crystals with few anions or none in our tests, it missed measured formation enthalpies by 0.05 eV per atom and volumes by 1.5% on average. Its competing phases and elements may have used any of our builds. Put on one zero, their energies agreed within 0.13 meV per atom in nine of ten, but about one magnetic run in fifty ended in another state."}, "notes": ["A learned potential took the relaxation's first steps, and DFT finished it. No distortion of lower symmetry was looked for, except any that an order of spins or orbitals brings, so the crystal may be unstable against one.", "The values with spin–orbit coupling rest on a further run, with no atom moved. All the others leave it out. In our tests on six compounds, our DFT code and VASP differed by 0.01 eV per atom on average in the coupling's effect on the formation energy.", "The hull is built from a list of measured and predicted phases of these elements, in the same method. Most of those were relaxed by a learned potential and then loosely by DFT, which in a few left the potential's cell as it was.", "In our tests the cohesive energies of 22 transition metals missed by 0.4 eV per atom on average, and a compound carries its elements' errors in proportion.", "The states at the Fermi level are averaged over about 0.1 eV.", "The formation energy is relative to double hcp La, hcp Y (ferromagnetic in r²SCAN, unlike the real metal; the moments lower that metal by about 40 meV per Y atom), fcc Rh and fcc Ir.", "Our list of phases has no other structure of this formula, so none was compared."], "values": {"formation_energy_eV_per_atom": -0.736, "energy_above_hull_meV_per_atom": 113, "cohesive_energy_eV_per_atom": 5.89, "band_gap_eV": 0.0, "states_at_fermi_level_per_eV_per_atom": 0.43, "unenhanced_sommerfeld_coefficient_mJ_per_K2_per_mol_of_atoms": 1.01, "density_g_per_cm3": 10.11, "volume_Å3_per_atom": 21.47, "magnetic_order": "none", "formation_energy_with_spin_orbit_eV_per_atom": -0.721, "band_gap_with_spin_orbit_eV": 0.0, "states_at_fermi_level_with_spin_orbit_per_eV_per_atom": 0.41, "dimensions_of_bonding": 3, "is_polar": false, "nearest_neighbours_Å": {"La–Rh": 3.03, "Y–Ir": 3.03, "Y–Rh": 3.03}, "neighbours": {"La": "4 Rh at 3.03 Å, 4 Ir at 3.03 Å and 6 Y at 3.50 Å", "Y": "4 Rh at 3.03 Å, 4 Ir at 3.03 Å and 6 La at 3.50 Å", "Rh": "4 La at 3.03 Å, 4 Y at 3.03 Å and 6 Ir at 3.50 Å", "Ir": "4 Y at 3.03 Å, 4 La at 3.03 Å and 6 Rh at 3.50 Å"}, "lowest_mixture_of_other_formulas": [{"formula": "Y2RhIr", "space_group": "Fm-3m", "share_of_atoms": 0.5, "formation_energy_eV_per_atom": -0.891, "structure_is_from": "the Materials Project"}, {"formula": "LaIr", "space_group": "P6_3/mmc", "share_of_atoms": 0.25, "formation_energy_eV_per_atom": -0.8, "structure_is_from": "Alexandria"}, {"formula": "LaRh", "space_group": "P6_3/mmc", "share_of_atoms": 0.25, "formation_energy_eV_per_atom": -0.812, "structure_is_from": "Alexandria"}], "energy_above_that_mixture_meV_per_atom": 113}, "structure": {"cell": {"a": 7.004}, "sites": [["La", "4a", 0, 0, 0], ["Y", "4b", 0.5, 0.5, 0.5], ["Rh", "4c", 0.25, 0.25, 0.25], ["Ir", "4d", 0.75, 0.75, 0.75]], "relaxed_in": "r²SCAN", "before_relaxation": {"source": "a calculated one from the Alexandria database", "space_group": "F-43m", "cell": {"a": 7.037}, "sites": [["La", "4a", 0, 0, 0], ["Y", "4b", 0.5, 0.5, 0.5], ["Rh", "4c", 0.25, 0.25, 0.25], ["Ir", "4d", 0.75, 0.75, 0.75]]}}, "notes_on_the_results": {"notes": ["No lower state came from starting with parallel or opposed spins. The first, coarse run had moments, which died in the relaxation."]}, "run_times": {"relaxation_and_ground_state": ["The learned potential PET-MAD, first guess at the structure, which DFT may not use (4 atoms): 16 s on 4 vCPUs (AMD EPYC).", "Our DFT code, r²SCAN single point, 9 runs: from 5 s (4 atoms, 432 k-points, light settings) to 35 s (8 atoms, 216 k-points, spin-polarised, light settings) on 4 vCPUs, summing to 1.7 min.", "Our DFT code, r²SCAN relaxation, 3 runs (4 atoms, 4 steps): from 14 s (14×14×14 k-mesh) to 23 s (432 k-points, spin-polarised) on 4 vCPUs (AMD EPYC), summing to 53 s.", "Our DFT code, r²SCAN single point with band energies (4 atoms, 8×8×8 k-mesh, bands at 96 k-points): 28 s on 4 vCPUs (Intel Xeon).", "Our DFT code, r²SCAN single point with density of states (4 atoms, 12×12×12 k-mesh): 12 s on 4 vCPUs (AMD EPYC).", "Our DFT code, r²SCAN+SOC single point with density of states (4 atoms, 12×12×12 k-mesh): 10 s on 16 vCPUs (AMD EPYC).", "Together these used 17 vCPU-minutes."]}}